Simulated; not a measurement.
{"material": "amorphous Al₂Mg₂O₅ on monolayer MoSe₂", "family": "amorphous insulators on monolayer channels", "design": {"channel": "MoSe2", "host": "Mg", "guest": "Al", "share": 0.5, "nitrogen": 0}, "what": "one periodic stack of amorphous Al₂Mg₂O₅ and monolayer MoSe₂, with two interfaces", "formula": "Al34Mg34Mo12H8O89Se24", "method": "A stack is periodic, with one perfect trigonal prismatic sheet of 12 formula units between the two faces of a film of the insulator. The film was melted and quenched alone by the learned potential PET-MAD, with every mass set to 25 u, and four hydrogens on each face, which extra anions balance (two H₂O in an oxide). Restraints kept it within 21 Å, the anions apart, and each hydrogen on an anion near its face. That potential, with D3's dispersion, laid the sheet on the film and set the stack's height. Then r²SCAN+rVV10 relaxed its atoms for up to about eight steps at Γ, and r²SCAN at one other k-point lined up the sheet and the film's middle by the potentials at their atoms. The insulator's edges are medians over 6 cells of the glass alone, which PET-MAD quenched and r²SCAN relaxed. They are from PBE0 with 1/ε∞ of exact exchange, in one snapshot of PET-MAD's zero-point and 300 K vibrations. The sheet is cut from the 2H crystal, as r²SCAN+rVV10 relaxes that. Its edges are the free sheet's in HSE06, each moved as spin–orbit coupling moves r²SCAN's. The code is our DFT code, but for the crystal, the spin–orbit shifts and the glass's ε∞, which are VASP's.", "check_against_measurements": {"summary": "This method failed its check, against 20 barriers for holes by photoemission on MoS₂ and WS₂ of one or more layers. A change of insulator was 1.31 eV off (root mean square), where 0.5 was allowed and predicting no change gives 1.28. The values were 1.0 eV off, and the worst, one each of TiO₂ and ZnO, 2.5 eV. Three changes of channel on silica were 0.95 eV off, against 0.57. Six conduction edges by internal photoemission were from 0.4 eV too low to 1.4 eV too high. These figures are from before hydrogen was tethered to the anions in the melt. The channel's gap, which the barrier for electrons subtracts, is unchecked, as are the density, the permittivity and the bonds.", "properties": {}}, "caveats": ["The barriers rest on the dipoles of the film's faces, which the potential and the assumed amount of hydrogen set, and the standard errors leave that out. The potential feels no long-range field, and nothing keeps a film unpolarised. So a stack's barriers are for the film's middle, between faces whose own can differ by 2 eV. An insulator that is grown on a sheet may meet it quite differently, and its screening of the sheet's gap isn't included.", "A stack has a gap if r²SCAN gives it over 0.3 eV at its one k-point. The others are averaged in, and the mean is unsound if they are the majority.", "By our own rule, a cell is partly crystallised if its cations' strongest Bragg peak is over half a perfect crystal's. Glassy ones have 0.15 to 0.4 of it, and some lie between.", "The hybrid's gaps of these glasses can miss those of real films by about 2 eV either way. Silica's is 9.9 eV against a measured 8.9 (Afanas'ev and Stesmans, 2000).", "The quick quench leaves defects in some films, such as molecules of water, or silicon with under four anions."], "this_stack": {"electron_barrier_ev": 2.511, "hole_barrier_ev": 2.281, "r2scan_gap_at_one_k_point_ev": 1.966}, "mean_of_all_stacks": {"electron_barrier_ev": 2.383, "hole_barrier_ev": 2.412, "percent_with_a_gap": 100.0}, "partly_crystallised": false, "strongest_bragg_peak_of_the_cations": 0.201, "closest_pair_across_without_hydrogen": {"atoms": "Se–O", "angstrom": 2.83}, "hydrogens_on_no_anion": 0, "oxygens_with_two_or_more_hydrogens": 0, "quench_ps": 15.0, "structure_from_learned_potential": {"lattice_angstrom": [[11.46, 0.0, 0.0], [-5.73, 9.924, 0.0], [0.0, 0.0, 26.702]], "sites_fractional": [["Mo", 0.1562, 0.6745, 0.0609], ["Se", 0.8233, 0.3414, 0.9985], ["Se", 0.8219, 0.34, 0.1222], ["Mo", 0.3224, 0.0073, 0.0606], ["Se", 0.989, 0.6749, 0.9998], ["Se", 0.9891, 0.6742, 0.1228], ["Mo", 0.1563, 0.1739, 0.0607], ["Se", 0.8222, 0.8393, 0.9983], ["Se", 0.8219, 0.8403, 0.1225], ["Mo", 0.3208, 0.5058, 0.0609], ["Se", 0.9896, 0.1738, 0.9986], ["Se", 0.9881, 0.1735, 0.1225], ["Mo", 0.4879, 0.8422, 0.0598], ["Se", 0.1559, 0.5077, 0.9986], ["Se", 0.1551, 0.5074, 0.123], ["Mo", 0.4896, 0.3405, 0.0609], ["Se", 0.1557, 0.0072, 0.9987], ["Se", 0.1564, 0.0078, 0.1228], ["Mo", 0.6568, 0.6728, 0.0605], ["Se", 0.3229, 0.3407, 0.9987], ["Se", 0.3224, 0.3402, 0.1227], ["Mo", 0.8219, 0.0062, 0.0603], ["Se", 0.4871, 0.6733, 0.9999], ["Se", 0.4906, 0.6766, 0.1211], ["Mo", 0.6558, 0.1735, 0.0603], ["Se", 0.3207, 0.8406, 0.998], ["Se", 0.3226, 0.8414, 0.1225], ["Mo", 0.8224, 0.5073, 0.061], ["Se", 0.4892, 0.1741, 0.9985], ["Se", 0.4902, 0.1736, 0.1227], ["Mo", 0.9894, 0.8412, 0.061], ["Se", 0.6562, 0.5057, 0.999], ["Se", 0.6557, 0.507, 0.1231], ["Mo", 0.9896, 0.3411, 0.0606], ["Se", 0.6561, 0.0073, 0.9979], ["Se", 0.6543, 0.0058, 0.1214], ["O", 0.3986, 0.1686, 0.5254], ["O", 0.9599, 0.4408, 0.6798], ["O", 0.8682, 0.6747, 0.6903], ["Mg", 0.7597, 0.1815, 0.5527], ["O", 0.6458, 0.2479, 0.6977], ["Mg", 0.5316, 0.695, 0.4971], ["Al", 0.5359, 0.2301, 0.3829], ["Al", 0.4636, 0.4118, 0.454], ["Mg", 0.1971, 0.2473, 0.8447], ["Mg", 0.588, 0.0021, 0.4544], ["O", 0.8066, 0.8458, 0.7486], ["O", 0.1261, 0.4739, 0.5983], ["O", 0.3262, 0.6187, 0.5348], ["Al", 0.4665, 0.6152, 0.3749], ["O", 0.646, 0.1551, 0.4955], ["O", 0.1076, 0.7284, 0.253], ["O", 0.6391, 0.4983, 0.2654], ["O", 0.5194, 0.2956, 0.4413], ["O", 0.8028, 0.8512, 0.3486], ["Al", 0.1475, 0.8843, 0.4686], ["Al", 0.8431, 0.4989, 0.4933], ["Al", 0.9989, 0.1594, 0.5533], ["O", 0.5383, 0.7817, 0.7516], ["Mg", 0.9679, 0.0893, 0.6712], ["Mg", 0.9949, 0.4595, 0.8447], ["Al", 0.6029, 0.0737, 0.2574], ["O", 0.1703, 0.1958, 0.5552], ["Al", 0.0225, 0.2559, 0.3377], ["O", 0.7052, 0.7524, 0.5477], ["Mg", 0.0758, 0.5309, 0.7386], ["O", 0.9589, 0.1957, 0.6134], ["O", 0.3885, 0.414, 0.6126], ["O", 0.8829, 0.2532, 0.3704], ["O", 0.7395, 0.0091, 0.4158], ["O", 0.2339, 0.101, 0.8656], ["O", 0.4346, 0.3768, 0.7239], ["O", 0.832, 0.9062, 0.6427], ["Mg", 0.3601, 0.0789, 0.8215], ["O", 0.5751, 0.7259, 0.4197], ["Mg", 0.1625, 0.2693, 0.2598], ["O", 0.735, 0.1534, 0.2145], ["O", 0.9993, 0.6084, 0.8813], ["Mg", 0.2458, 0.178, 0.3972], ["O", 0.4694, 0.9108, 0.2423], ["O", 0.3134, 0.1241, 0.6257], ["O", 0.8552, 0.4423, 0.2818], ["Mg", 0.8558, 0.4135, 0.3617], ["Al", 0.6789, 0.3799, 0.285], ["O", 0.3499, 0.6508, 0.6577], ["O", 0.2817, 0.9829, 0.2741], ["O", 0.5335, 0.5242, 0.5008], ["O", 0.3513, 0.0509, 0.7389], ["O", 0.5787, 0.1055, 0.3938], ["Al", 0.4975, 0.3928, 0.7839], ["Mg", 0.1952, 0.6755, 0.638], ["Al", 0.5034, 0.7398, 0.6868], ["Al", 0.5494, 0.9694, 0.6129], ["Mg", 0.3203, 0.5344, 0.6005], ["O", 0.8165, 0.3303, 0.6034], ["O", 0.3814, 0.8713, 0.5889], ["O", 0.3299, 0.8912, 0.8259], ["Al", 0.0287, 0.7801, 0.7162], ["O", 0.1887, 0.4421, 0.7512], ["Al", 0.5628, 0.2442, 0.4987], ["Al", 0.7401, 0.8572, 0.408], ["Al", 0.9746, 0.3568, 0.6254], ["O", 0.67, 0.4502, 0.626], ["O", 0.0524, 0.9408, 0.7008], ["O", 0.5732, 0.912, 0.6694], ["O", 0.6837, 0.9917, 0.5763], ["O", 0.1484, 0.7255, 0.7054], ["Al", 0.7914, 0.7762, 0.6859], ["Al", 0.9759, 0.6111, 0.2963], ["O", 0.6128, 0.6707, 0.6767], ["Al", 0.199, 0.5627, 0.3265], ["O", 0.4949, 0.8467, 0.4924], ["O", 0.919, 0.3742, 0.7826], ["O", 0.0164, 0.5656, 0.51], ["Mg", 0.2446, 0.3211, 0.7282], ["O", 0.1328, 0.3998, 0.3007], ["Mg", 0.9296, 0.7871, 0.3832], ["Al", 0.8714, 0.8204, 0.511], ["O", 0.2012, 0.052, 0.4532], ["O", 0.9922, 0.1352, 0.2918], ["Al", 0.7687, 0.9037, 0.5826], ["Mg", 0.6869, 0.9909, 0.7297], ["Al", 0.3758, 0.1525, 0.2872], ["O", 0.1101, 0.163, 0.7804], ["Al", 0.6584, 0.2886, 0.6321], ["O", 0.8508, 0.6462, 0.5217], ["Al", 0.7174, 0.1021, 0.3681], ["O", 0.7008, 0.8155, 0.2493], ["O", 0.1203, 0.4459, 0.4493], ["Al", 0.2543, 0.1704, 0.5033], ["O", 0.6869, 0.0407, 0.3079], ["O", 0.284, 0.3082, 0.4647], ["O", 0.5798, 0.0401, 0.7719], ["O", 0.4149, 0.4522, 0.398], ["Mg", 0.8157, 0.9743, 0.2929], ["Mg", 0.4828, 0.7381, 0.2625], ["Mg", 0.4596, 0.465, 0.2676], ["O", 0.5628, 0.1298, 0.6039], ["O", 0.9481, 0.2551, 0.5173], ["Mg", 0.3739, 0.0441, 0.5799], ["O", 0.2253, 0.8135, 0.5074], ["Al", 0.2342, 0.5199, 0.8115], ["O", 0.905, 0.987, 0.5397], ["O", 0.5991, 0.5774, 0.7976], ["Al", 0.3551, 0.7856, 0.5293], ["Mg", 0.0079, 0.2628, 0.7781], ["O", 0.1504, 0.6135, 0.8054], ["O", 0.6892, 0.395, 0.5228], ["O", 0.6685, 0.3597, 0.3511], ["Mg", 0.7208, 0.6816, 0.2991], ["Al", 0.3, 0.8444, 0.2658], ["O", 0.8696, 0.4418, 0.435], ["Mg", 0.927, 0.2979, 0.4478], ["Mg", 0.2663, 0.8594, 0.7559], ["O", 0.6614, 0.8449, 0.8355], ["O", 0.0687, 0.7688, 0.4211], ["O", 0.3852, 0.555, 0.2286], ["Mg", 0.8795, 0.5494, 0.6414], ["O", 0.0702, 0.8245, 0.782], ["O", 0.8504, 0.83, 0.4458], ["Mg", 0.0103, 0.9652, 0.7709], ["O", 0.3822, 0.386, 0.8312], ["Mg", 0.8236, 0.2909, 0.7233], ["O", 0.1321, 0.2577, 0.3841], ["Al", 0.039, 0.7135, 0.5427], ["Mg", 0.5313, 0.4735, 0.6636], ["Mg", 0.6605, 0.5417, 0.553], ["Al", 0.6562, 0.7475, 0.7817], ["O", 0.1687, 0.2093, 0.6702], ["Mg", 0.1335, 0.7541, 0.8393], ["Al", 0.5315, 0.1509, 0.7463], ["Al", 0.2659, 0.2439, 0.6144], ["Al", 0.2351, 0.4108, 0.4175], ["O", 0.523, 0.6314, 0.3143], ["O", 0.3057, 0.7095, 0.2945], ["Mg", 0.123, 0.477, 0.5234], ["O", 0.0473, 0.8685, 0.5221], ["O", 0.3794, 0.1741, 0.3538], ["O", 0.8935, 0.6886, 0.3207], ["Mg", 0.0716, 0.596, 0.4284], ["O", 0.5929, 0.613, 0.8995], ["O", 0.3921, 0.6349, 0.8363], ["O", 0.8724, 0.145, 0.7224], ["O", 0.3283, 0.2687, 0.265], ["O", 0.1172, 0.3723, 0.847], ["Al", 0.4847, 0.5559, 0.8494], ["O", 0.0438, 0.6829, 0.6054], ["O", 0.2929, 0.5702, 0.38], ["Mg", 0.2375, 0.0787, 0.6907], ["Mg", 0.4875, 0.8563, 0.8142], ["O", 0.5531, 0.2009, 0.2708], ["O", 0.0534, 0.5685, 0.3479], ["O", 0.5211, 0.2544, 0.7952], ["H", 0.723, 0.8188, 0.2144], ["H", 0.3589, 0.5418, 0.1941], ["H", 0.0822, 0.795, 0.2449], ["H", 0.8066, 0.2398, 0.2255], ["H", 0.5614, 0.6245, 0.9314], ["H", 0.9529, 0.6111, 0.9108], ["H", 0.2296, 0.0752, 0.9001], ["H", 0.6703, 0.8133, 0.8681]]}, "structure_after_r2scan": {"lattice_angstrom": [[11.46, 0.0, 0.0], [-5.73, 9.924, 0.0], [0.0, 0.0, 26.702]], "sites_fractional": [["Mo", 0.1006, 0.6796, 0.0638], ["Se", 0.7678, 0.3474, 0.002], ["Se", 0.7664, 0.3453, 0.1267], ["Mo", 0.2669, 0.013, 0.0638], ["Se", 0.9325, 0.6783, 0.0022], ["Se", 0.9345, 0.6804, 0.1265], ["Mo", 0.1, 0.1793, 0.0634], ["Se", 0.7672, 0.8456, 0.0012], ["Se", 0.7668, 0.8466, 0.1247], ["Mo", 0.2662, 0.5127, 0.0638], ["Se", 0.9342, 0.1808, 0.0012], ["Se", 0.9331, 0.1782, 0.1258], ["Mo", 0.4334, 0.8481, 0.0616], ["Se", 0.0999, 0.5125, 0.0016], ["Se", 0.1006, 0.5134, 0.1265], ["Mo", 0.4337, 0.3458, 0.0651], ["Se", 0.1006, 0.013, 0.0013], ["Se", 0.1005, 0.0131, 0.126], ["Mo", 0.6, 0.6782, 0.0633], ["Se", 0.2683, 0.3464, 0.0018], ["Se", 0.2646, 0.3452, 0.1265], ["Mo", 0.7667, 0.0135, 0.0629], ["Se", 0.4322, 0.6784, 0.0012], ["Se", 0.4347, 0.6844, 0.124], ["Mo", 0.6008, 0.1796, 0.0637], ["Se", 0.2645, 0.8465, 0.0005], ["Se", 0.2687, 0.8467, 0.1256], ["Mo", 0.7666, 0.5124, 0.0649], ["Se", 0.4338, 0.1806, 0.002], ["Se", 0.4341, 0.1782, 0.1267], ["Mo", 0.9344, 0.8465, 0.0636], ["Se", 0.6001, 0.5092, 0.0027], ["Se", 0.6001, 0.5138, 0.1272], ["Mo", 0.9339, 0.3464, 0.0642], ["Se", 0.6015, 0.0152, 0.0001], ["Se", 0.5986, 0.0109, 0.1244], ["O", 0.4117, 0.1659, 0.524], ["O", 0.9735, 0.4399, 0.6785], ["O", 0.8835, 0.6761, 0.6899], ["Mg", 0.7719, 0.1767, 0.552], ["O", 0.6579, 0.2471, 0.6971], ["Mg", 0.543, 0.6923, 0.4967], ["Al", 0.548, 0.2275, 0.3814], ["Al", 0.4752, 0.408, 0.4532], ["Mg", 0.2102, 0.2515, 0.8444], ["Mg", 0.6013, 0.9999, 0.453], ["O", 0.821, 0.8443, 0.7492], ["O", 0.1386, 0.4652, 0.5962], ["O", 0.3406, 0.6179, 0.5345], ["Al", 0.4785, 0.6108, 0.3738], ["O", 0.662, 0.1545, 0.4936], ["O", 0.1192, 0.7245, 0.2512], ["O", 0.6511, 0.494, 0.2629], ["O", 0.5319, 0.2925, 0.4399], ["O", 0.8148, 0.845, 0.3481], ["Al", 0.1606, 0.881, 0.467], ["Al", 0.8554, 0.4961, 0.493], ["Al", 0.0116, 0.1557, 0.5529], ["O", 0.5536, 0.7843, 0.7516], ["Mg", 0.981, 0.0873, 0.6711], ["Mg", 0.004, 0.4614, 0.8436], ["Al", 0.6142, 0.069, 0.2559], ["O", 0.1836, 0.1924, 0.5548], ["Al", 0.034, 0.253, 0.3361], ["O", 0.7178, 0.7486, 0.5477], ["Mg", 0.0892, 0.5335, 0.7368], ["O", 0.9689, 0.1908, 0.6128], ["O", 0.4028, 0.4142, 0.6126], ["O", 0.8948, 0.251, 0.3686], ["O", 0.7518, 0.0057, 0.4135], ["O", 0.2433, 0.1021, 0.8652], ["O", 0.4501, 0.3819, 0.7256], ["O", 0.8441, 0.9038, 0.6427], ["Mg", 0.3729, 0.0814, 0.822], ["O", 0.5861, 0.7228, 0.4183], ["Mg", 0.1718, 0.2562, 0.2598], ["O", 0.7442, 0.1453, 0.2115], ["O", 0.011, 0.6101, 0.8825], ["Mg", 0.2582, 0.1743, 0.3956], ["O", 0.481, 0.9063, 0.2406], ["O", 0.3291, 0.1266, 0.6264], ["O", 0.8677, 0.4378, 0.2793], ["Mg", 0.8673, 0.4122, 0.3608], ["Al", 0.692, 0.3765, 0.2829], ["O", 0.3629, 0.6518, 0.6577], ["O", 0.2949, 0.9788, 0.2722], ["O", 0.5457, 0.5219, 0.4993], ["O", 0.3643, 0.0546, 0.7403], ["O", 0.5906, 0.1027, 0.3919], ["Al", 0.5125, 0.3971, 0.7858], ["Mg", 0.2205, 0.6944, 0.6371], ["Al", 0.5167, 0.7401, 0.6869], ["Al", 0.5612, 0.9673, 0.6122], ["Mg", 0.3318, 0.5331, 0.6009], ["O", 0.8288, 0.3263, 0.6024], ["O", 0.3908, 0.8681, 0.5887], ["O", 0.342, 0.8931, 0.8273], ["Al", 0.0431, 0.7839, 0.716], ["O", 0.2007, 0.4441, 0.751], ["Al", 0.5764, 0.2417, 0.4973], ["Al", 0.7518, 0.853, 0.4073], ["Al", 0.9874, 0.3541, 0.6242], ["O", 0.6841, 0.4494, 0.6257], ["O", 0.0666, 0.9445, 0.7008], ["O", 0.5843, 0.9119, 0.6693], ["O", 0.6937, 0.9861, 0.5755], ["O", 0.1644, 0.7316, 0.7048], ["Al", 0.8033, 0.7747, 0.6863], ["Al", 0.9881, 0.6058, 0.2946], ["O", 0.6252, 0.67, 0.6774], ["Al", 0.2111, 0.5571, 0.3245], ["O", 0.508, 0.8454, 0.4914], ["O", 0.93, 0.3747, 0.7815], ["O", 0.0284, 0.561, 0.5093], ["Mg", 0.2595, 0.3259, 0.7272], ["O", 0.147, 0.3946, 0.2979], ["Mg", 0.94, 0.7806, 0.3829], ["Al", 0.8841, 0.8169, 0.5107], ["O", 0.2159, 0.049, 0.4517], ["O", 0.0017, 0.1289, 0.2913], ["Al", 0.781, 0.9003, 0.5825], ["Mg", 0.6972, 0.9936, 0.7293], ["Al", 0.3894, 0.1487, 0.2853], ["O", 0.1253, 0.1669, 0.78], ["Al", 0.672, 0.2875, 0.6311], ["O", 0.8645, 0.6436, 0.5214], ["Al", 0.7294, 0.0996, 0.3665], ["O", 0.7137, 0.8112, 0.2493], ["O", 0.1327, 0.4422, 0.448], ["Al", 0.2661, 0.1664, 0.5023], ["O", 0.6988, 0.0372, 0.3062], ["O", 0.2951, 0.3038, 0.4635], ["O", 0.5909, 0.0418, 0.7722], ["O", 0.4273, 0.4483, 0.3969], ["Mg", 0.8265, 0.9678, 0.2931], ["Mg", 0.4991, 0.7371, 0.2619], ["Mg", 0.4717, 0.4614, 0.2657], ["O", 0.5756, 0.1278, 0.6029], ["O", 0.9597, 0.2491, 0.516], ["Mg", 0.3868, 0.0454, 0.58], ["O", 0.237, 0.808, 0.5054], ["Al", 0.2435, 0.5224, 0.811], ["O", 0.918, 0.9827, 0.5398], ["O", 0.6142, 0.582, 0.8013], ["Al", 0.3679, 0.7837, 0.5283], ["Mg", 0.0206, 0.2647, 0.7773], ["O", 0.1593, 0.6151, 0.8045], ["O", 0.7006, 0.3925, 0.5219], ["O", 0.68, 0.3562, 0.3489], ["Mg", 0.7332, 0.6753, 0.2981], ["Al", 0.3116, 0.8393, 0.264], ["O", 0.8815, 0.4403, 0.434], ["Mg", 0.938, 0.2952, 0.4472], ["Mg", 0.2802, 0.8622, 0.7566], ["O", 0.6741, 0.848, 0.8364], ["O", 0.0807, 0.7648, 0.4196], ["O", 0.4148, 0.5615, 0.2234], ["Mg", 0.8963, 0.5513, 0.6407], ["O", 0.0841, 0.8272, 0.7819], ["O", 0.8607, 0.8248, 0.4453], ["Mg", 0.0246, 0.9681, 0.771], ["O", 0.3974, 0.3889, 0.8336], ["Mg", 0.837, 0.2911, 0.7219], ["O", 0.1452, 0.2553, 0.3818], ["Al", 0.0533, 0.7111, 0.5413], ["Mg", 0.5454, 0.473, 0.6638], ["Mg", 0.6722, 0.5391, 0.5521], ["Al", 0.6706, 0.7508, 0.7826], ["O", 0.1826, 0.2119, 0.6698], ["Mg", 0.1444, 0.7558, 0.8394], ["Al", 0.545, 0.1547, 0.7468], ["Al", 0.2793, 0.2443, 0.6139], ["Al", 0.2474, 0.407, 0.4163], ["O", 0.5357, 0.6266, 0.3132], ["O", 0.3161, 0.7016, 0.2909], ["Mg", 0.1369, 0.4734, 0.5225], ["O", 0.0608, 0.8659, 0.5204], ["O", 0.3921, 0.1712, 0.3516], ["O", 0.9033, 0.6793, 0.3206], ["Mg", 0.0848, 0.593, 0.4278], ["O", 0.5873, 0.6265, 0.9046], ["O", 0.4013, 0.6375, 0.835], ["O", 0.8848, 0.1442, 0.7223], ["O", 0.3413, 0.2643, 0.2624], ["O", 0.1287, 0.3753, 0.8471], ["Al", 0.4938, 0.5603, 0.8506], ["O", 0.0612, 0.6838, 0.6043], ["O", 0.3048, 0.5656, 0.3778], ["Mg", 0.2519, 0.0826, 0.6913], ["Mg", 0.4997, 0.8584, 0.8145], ["O", 0.566, 0.1971, 0.2685], ["O", 0.0662, 0.5633, 0.3457], ["O", 0.5362, 0.2582, 0.7963], ["H", 0.7332, 0.8165, 0.214], ["H", 0.334, 0.5362, 0.2051], ["H", 0.0942, 0.7909, 0.2423], ["H", 0.819, 0.2288, 0.2232], ["H", 0.5436, 0.6506, 0.93], ["H", 0.9512, 0.6117, 0.9072], ["H", 0.2407, 0.0772, 0.8997], ["H", 0.6801, 0.8148, 0.869]]}, "definitions": "The barrier for holes is the channel's valence edge less the insulator's, and that for electrons is the insulator's conduction edge less the channel's. By our own rule, the glass's valence edge passes over one filled level for every 20 anions, which in oxides usually puts it 0.2 to 0.7 eV under the highest, and with nitrogen can put it further. Its conduction edge passes over up to as many empty levels that are spread over fewer than ten atoms.", "run_times": ["r²SCAN and HSE06 on the channel in our DFT code, 2 runs (3 to 12 atoms): 10 to 58 s each on 16 vCPUs (AMD EPYC).", "melt, quench and vibrations of the glass with PET-MAD, 6 runs (126 atoms): 1,269 to 2,663 s each on 4 vCPUs (AMD EPYC, Intel Xeon).", "r²SCAN relaxation of the glass in our DFT code, 6 runs (126 atoms): 90 to 244 s each on 16 vCPUs (AMD EPYC, Intel Xeon).", "levels of the glass in our DFT code, once with HSE06 and twice with dielectric-dependent PBE0, 6 runs (126 atoms): 185 to 324 s each on 16 vCPUs (AMD EPYC).", "melt and quench of the film with PET-MAD, 16 runs (165 atoms): 1,434 to 2,857 s each on 4 vCPUs (AMD EPYC, Intel Xeon).", "relaxation of the sheet on the film with PET-MAD and D3, 16 runs (201 atoms): 438 to 733 s each on 4 vCPUs (AMD EPYC, Intel Xeon).", "r²SCAN+rVV10 relaxation of the stack in our DFT code, 16 runs (201 atoms): 74 to 218 s each on 16 vCPUs (AMD EPYC, Intel Xeon)."]}